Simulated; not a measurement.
{"fragment": "RuCl2(CO)3", "formula": "RuC3O3Cl2", "covered_by": "Cl*, 4 in the cell, or 3.9 a nm²", "face": "Ru(0001)", "about": "Part of a network of reactions for the thermal atomic layer deposition of Ru on itself. The slab was cut from the crystal at rev-vdW-DF2's lattice (a = 2.711, c = 4.276 Å), and is 6.4 Å thick, with its lowest 50% of atoms held. In rev-vdW-DF2's tests of this slab with Cl, CO and an adatom, a finer k-mesh than the energies' moved an energy of adsorption by up to 0.01 eV (0.5%), a wider cell (where the site was the same) by 0.01 eV (0.6%), and more held layers by 0.07 eV (3.3%), where the percentages are of those energies' mean size.", "method": "Plane-wave PAW DFT in our DFT code. rev-vdW-DF2 made the structures and vibrations, from starts that learned potentials proposed, and r²SCAN+rVV10, optB88-vdW and RPBE are single points on those structures. optB88-vdW is close kin to rev-vdW-DF2, so their agreement shows little. RPBE has no dispersion, so it binds large fragments too weakly, to the slab and to each other. A star marks what is adsorbed. Energies are electronic, with no zero-point energy unless they say so. PET-MAD ran with D3 dispersion. The slab is Ru64, with its lowest 32 atoms held, in a cell of 1.02 nm² by 25 Å, with a dipole correction. Its k-mesh is 2×2 shifted for structures and 3×3 shifted for energies, which are extrapolated from a Gaussian smearing of 0.2 eV. Each energy had a search for lower electronic states. rev-vdW-DF2's also tested for a magnet, and the other methods have spin only where it found one. In a bond or a structure the slab's atoms are marked (s) and the layer's (l), and z is from the slab's highest atom under the layer alone. Atoms count as bonded within 1.22 times the sum of their covalent radii plus 0.1 Å, and hollows of different stacking aren't told apart. Wavenumbers are with the slab held still, so by the reduced mass the stretch of a bond to one of its atoms is too low, by up to about half where that atom is much the lighter. The layer is held still too, so the stretch of a heavy atom's bond to one of its light atoms can be several times too low. The layer's copies are spectators, and whatever the equation names is added to them. Every structure has that same count, which stay whole on the slab but are arranged anew, and its energy is taken against the layer alone, as its own search arranged it, which needn't be the lowest way. What is added can squeeze the spectators into the rest of a small cell, which can cost more than on a wide face at this coverage. Only a metal atom that is added, bare or in a complex, may bond to spectators, and not if one of its ligands is their like. Any other bond to one counts as another species, and so as another step. Whether such a layer would form, or last at a process's temperature, isn't tested here.", "the_layer_alone_in_rev-vdW-DF2": {"copies_by_their_bonds": {"Cl to 3 Ru": 4}}, "known_errors": ["Against 9 binding energies of H, O and small molecules on Ru, Rh and Ir, derived from measurements, the mean absolute error was 0.33 eV (29% of the mean size) in rev-vdW-DF2, 0.49 (43%) in r²SCAN+rVV10, 0.33 (29%) in optB88-vdW and 0.29 (25%) in RPBE. In rev-vdW-DF2, all of them were too strong. RPBE's error is mostly that of NH₃ and two alkanes, which it binds too weakly or not at all. In rev-vdW-DF2, 7 differences between them of over 0.2 eV (0.61 on average) were 25% off, and 100% had the right sign. So rev-vdW-DF2 missed our pass mark (0.2 eV and 25%, with differences under 50% off and 85% right in sign). Trends between faces are barely tested. No measured case had a halogen, a precursor or a large ligand, or was on Mo or a compound.", "In all 26 whole reactions that were checked against tabulated enthalpies (of metal halides, carbonyls and RuO₄), all four methods put the way from the gaseous precursor to the film too far uphill, by a mean 1.6 to 1.9 eV a molecule (47% to 57% of the mean size). Their spread doesn't show this error, and how it's shared among the steps is unknown.", "That check is of clean faces. Among spectators only two values were checked, water's binding among O on Ru and CO's barrier to burning among O on Rh (with 0.44 of a layer, against the measured 0.5), and the mean absolute error was 0.18 eV (20% of the mean size) in rev-vdW-DF2, 0.33 (37%) in r²SCAN+rVV10, 0.18 (21%) in optB88-vdW and 0.27 (30%) in RPBE. These are too few for a pass.", "A lower arrangement may exist. A fragment that is no step's reactant has seldom had such a start.", "Of 161 random states and tops on covered faces, a search twice as long from another seed found one lower by over 0.1 eV for 29 (18%), by 1.12 eV at most, and only a higher one for 25. It found one for 1 of the 2 that had none.", "In 14 random cases with no spin in the narrower cells, VASP's r²SCAN+rVV10 gave the saddles' heights over their two ends within 0.008 eV of this program's on average (1.0% of their mean size), and 0.04 eV at worst."], "search": "The learned potential PET-MAD relaxed 56 starts, and then 32 changes to the lowest. The starts brought the free molecule down onto the layer or into a hole in it, or took its poses from the clean face, so a lower form may lie behind a barrier. Some were set aside, as it bonded to a spectator (5 starts); it broke up (2 starts). Another learned potential relaxed the lowest again. DFT relaxed 5 of the proposed structures.", "reaction": "RuCl2(CO)3(g) → RuCl2(CO)3*", "its_energy_eV": {"covered": {"rev-vdW-DF2": -4.0, "r²SCAN+rVV10": -4.49, "optB88-vdW": -4.01, "RPBE": -1.62, "range": "2.87 eV, 81% of their mean size (0.49 eV without RPBE)", "signs": "agree"}, "clean": {"rev-vdW-DF2": -4.84, "r²SCAN+rVV10": -5.38, "optB88-vdW": -4.75, "RPBE": -2.7}}, "rise_from_the_clean_face_eV": {"rev-vdW-DF2": 0.84, "r²SCAN+rVV10": 0.89, "optB88-vdW": 0.74, "RPBE": 1.07, "range": "0.33 eV, 37% of their mean size (0.15 eV without RPBE)", "signs": "agree"}, "in_rev-vdW-DF2": {"bonded": "Ru to 3 Ru; C to 1 Ru; Cl to 1 Ru; Cl to 3 Ru", "bonded_on_the_clean_face": "Ru to 3 Ru; C to 1 Ru (×2); Cl to 2 Ru (×2)", "bonds_to_the_slab_Å": {"Ru1–Ru(s)": [2.76, 2.78, 2.81], "C6–Ru(s)": [1.99], "Cl8–Ru(s)": [2.4], "Cl9–Ru(s)": [2.48, 2.6, 2.71]}, "own_bonds_Å": {"Ru1–C2": 1.86, "C2–O3": 1.16, "Ru1–C4": 1.93, "C4–O5": 1.15, "Ru1–C6": 2.17, "C6–O7": 1.18, "Ru1–Cl8": 2.53, "Ru1–Cl9": 2.56}, "bader_charge_e": -0.82, "bader_charges_e": {"Ru1": 0.69, "C2": 0.91, "O3": -1.1, "C4": 0.99, "O5": -1.08, "C6": 0.74, "O7": -1.1, "Cl8": -0.44, "Cl9": -0.44}, "work_function_eV": {"the_layer_alone": 5.07, "with_it": 5.46}, "wavenumbers_cm-1": "51 53 62 72 79 95 111 115 127 146 191 193 208 214 225 308 370 392 415 425 455 493 523 531 1785 1954 2032", "to_the_nearest_spectators_Å": ["O3–Cl(l) 3.08", "O3–Cl(l) 3.26", "Cl8–Cl(l) 3.50"], "structure_Å": "Ru1 0.00 0.00 2.36; C2 1.00 1.51 2.78; O3 1.58 2.37 3.29; C4 -0.40 -0.18 4.23; O5 -0.65 -0.21 5.35; C6 -1.82 1.15 2.13; O7 -2.55 1.57 2.97; Cl8 2.10 -1.41 2.38; Cl9 -1.54 -2.03 2.04; Ru(s) 1.21 0.94 0.00; Ru(s) -1.45 0.95 0.18; Ru(s) -0.12 -1.37 -0.04; Ru(s) 2.57 -1.41 0.03; Ru(s) -1.47 -3.79 -0.02; Ru(s) -2.81 -1.42 0.00; Cl(l) 3.93 3.84 1.94; Cl(l) -0.01 4.88 1.93; Cl(l) 1.97 -4.88 2.02"}, "doubts": ["Some of these results are doubtful; see the notes after them."], "notes_on_the_results": {"doubts": ["In rev-vdW-DF2 1 of 5 starts of RuCl2(CO)3* on the clean face didn't stay as they were. The lowest of those became RuCl(CO)3* + Cl*, 0.22 eV below the given state, which may be short-lived.", "On PET-MAD 61 of 112 starts of RuCl2(CO)3* on the clean face broke up, so it may split as it lands. Its state is only the lowest that stayed whole."]}, "run_times": ["a search for a fragment's layers with the learned potential PET-MAD (77 atoms): 969 s on 16 vCPUs (AMD EPYC).", "anneals by molecular dynamics, and relaxations with a learned potential, and not DFT (68 atoms): 129 s on one shared H100.", "relaxations with a learned potential, and not DFT, 2 runs (68 to 77 atoms): 1 to 3 s each on one shared H100.", "rev-vdW-DF2 relaxation of a slab in our DFT code, 10 runs (68 to 77 atoms): 34 to 517 s each on 16 vCPUs (AMD EPYC, Intel Xeon).", "rev-vdW-DF2 single point on a slab in our DFT code, with a search for lower electronic states, 8 runs (68 to 77 atoms): 22 to 1,009 s each on 16 vCPUs (AMD EPYC, Intel Xeon).", "a search for a fragment's poses with the learned potential PET-MAD (73 atoms): 841 s on 16 vCPUs (AMD EPYC).", "a search for a fragment's poses among spectators with the learned potential PET-MAD (77 atoms): 740 s on 16 vCPUs (AMD EPYC).", "r²SCAN+rVV10 single point on a slab in our DFT code, with a search for lower electronic states, 4 runs (68 to 77 atoms): 165 to 4,082 s each on 16 vCPUs (AMD EPYC, Intel Xeon).", "optB88-vdW single point on a slab in our DFT code, with a search for lower electronic states, 4 runs (68 to 77 atoms): 64 to 903 s each on 16 vCPUs (Intel Xeon).", "RPBE single point on a slab in our DFT code, with a search for lower electronic states, 4 runs (68 to 77 atoms): 50 to 365 s each on 16 vCPUs (AMD EPYC, Intel Xeon).", "rev-vdW-DF2 force constants of an adsorbate by finite differences in our DFT code, 2 runs (77 atoms): 392 to 1,491 s each on 16 vCPUs (AMD EPYC, Intel Xeon).", "rev-vdW-DF2 relaxation with a molecule's height held in our DFT code, with the learned potential PET-MAD choosing the steps, 2 runs (77 atoms): 238 to 868 s each on 16 vCPUs (AMD EPYC, Intel Xeon)."]}